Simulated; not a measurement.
{"formula": "C15H12Br2N2O3", "space_group": "Cc", "property": "electric field gradients and quadrupole couplings", "method": {"name": "r²SCAN+rVV10", "program": "dft", "known_error": "In our tests on 74 crystals, 83 quadrupole couplings of various elements lay typically 10% from the measured ones, and within 25% four times in five, though small ones can be far off."}, "notes": ["The gradients are for atoms at rest. Vzz is the tensor's principal value of largest size. A coupling is the size of eQVzz/h, for the isotope's tabulated quadrupole moment Q (Stone, IAEA, INDC(NDS)-0833, 2021). A site's number counts its element's sites in the structure's order.", "Our tests had no ²H, and no ¹⁴N in a molecule. Where water or a CH₃, NH₃ or NH₄ group turns, a measured coupling is an average, and can be far smaller.", "The remaining notes are on the crystal's structure and ground state.", "In a crystal of molecules, the gap in r²SCAN+rVV10 was typically 35 to 45% narrower than by G₀W₀ in our tests."], "caution": "Some of these results are doubtful; see the notes after them.", "structure": {"cell": {"a": 10.434, "b": 12.882, "c": 10.793, "beta": 94.83}, "sites": [["C", "4a", 0, 0.0243, 0], ["C", "4a", 0.0058, 0.1066, 0.0832], ["C", "4a", 0.0199, 0.2746, 0.2472], ["C", "4a", 0.1499, 0.3526, 0.8026], ["C", "4a", 0.159, 0.2643, 0.7308], ["C", "4a", 0.1933, 0.3483, 0.928], ["C", "4a", 0.2112, 0.1715, 0.7798], ["C", "4a", 0.2455, 0.2587, 0.981], ["C", "4a", 0.2547, 0.1694, 0.9079], ["C", "4a", 0.3034, 0.0744, 0.9658], ["C", "4a", 0.3543, 0.1817, 0.3686], ["C", "4a", 0.3984, 0.3662, 0.3418], ["C", "4a", 0.4019, 0.2815, 0.4232], ["C", "4a", 0.4452, 0.4626, 0.3792], ["C", "4a", 0.4552, 0.297, 0.5466], ["H", "4a", 0.0137, 0.3508, 0.2901], ["H", "4a", 0.0397, 0.0499, 0.531], ["H", "4a", 0.0529, 0.0959, 0.1754], ["H", "4a", 0.1205, 0.2526, 0.2431], ["H", "4a", 0.1064, 0.4226, 0.7625], ["H", "4a", 0.2531, 0.0299, 0.7626], ["H", "4a", 0.2774, 0.2542, 0.079], ["H", "4a", 0.3309, 0.0746, 0.0657], ["H", "4a", 0.3582, 0.3538, 0.2472], ["H", "4a", 0.3728, 0.1059, 0.5396], ["H", "4a", 0.4383, 0.4732, 0.8143], ["H", "4a", 0.4701, 0.2827, 0.8007], ["O", "4a", 0.2174, 0.0884, 0.7067], ["O", "4a", 0.3208, 0.1724, 0.2569], ["O", "4a", 0.4569, 0.2148, 0.6253], ["N", "4a", 0.3088, 0.0072, 0.397], ["N", "4a", 0.349, 0.0981, 0.4467], ["Br", "4a", 0.0904, 0.2657, 0.5631], ["Br", "4a", 0.1716, 0.4679, 0.027]], "relaxed_in": "r²SCAN+rVV10", "starting_structure": "a measured one from the Crystallography Open Database"}, "values": {"sites": {"C1": {"Vzz_1e21_V_per_m2": 3.58, "asymmetry": 0.09}, "C2": {"Vzz_1e21_V_per_m2": 1.89, "asymmetry": 0.39}, "C3": {"Vzz_1e21_V_per_m2": 4.78, "asymmetry": 0.11}, "C4": {"Vzz_1e21_V_per_m2": 2.21, "asymmetry": 0.2}, "C5": {"Vzz_1e21_V_per_m2": 3.18, "asymmetry": 0.75}, "C6": {"Vzz_1e21_V_per_m2": -2.96, "asymmetry": 1.0}, "C7": {"Vzz_1e21_V_per_m2": -2.67, "asymmetry": 0.11}, "C8": {"Vzz_1e21_V_per_m2": 2.7, "asymmetry": 0.3}, "C9": {"Vzz_1e21_V_per_m2": 1.5, "asymmetry": 0.56}, "C10": {"Vzz_1e21_V_per_m2": 2.55, "asymmetry": 0.51}, "C11": {"Vzz_1e21_V_per_m2": 3.02, "asymmetry": 0.72}, "C12": {"Vzz_1e21_V_per_m2": 3.41, "asymmetry": 0.22}, "C13": {"Vzz_1e21_V_per_m2": -1.31, "asymmetry": 0.69}, "C14": {"Vzz_1e21_V_per_m2": 2.41, "asymmetry": 0.17}, "C15": {"Vzz_1e21_V_per_m2": -3.51, "asymmetry": 0.16}, "H1": {"Vzz_1e21_V_per_m2": 2.76, "asymmetry": 0.1, "isotope": "2H", "quadrupole_coupling_size_MHz": 0.19, "highest_NQR_line_MHz": 0.148}, "H2": {"Vzz_1e21_V_per_m2": 2.82, "asymmetry": 0.05, "isotope": "2H", "quadrupole_coupling_size_MHz": 0.195, "highest_NQR_line_MHz": 0.148}, "H3": {"Vzz_1e21_V_per_m2": 2.92, "asymmetry": 0.09, "isotope": "2H", "quadrupole_coupling_size_MHz": 0.202, "highest_NQR_line_MHz": 0.156}, "H4": {"Vzz_1e21_V_per_m2": 2.6, "asymmetry": 0.09, "isotope": "2H", "quadrupole_coupling_size_MHz": 0.18, "highest_NQR_line_MHz": 0.139}, "H5": {"Vzz_1e21_V_per_m2": 2.89, "asymmetry": 0.08, "isotope": "2H", "quadrupole_coupling_size_MHz": 0.199, "highest_NQR_line_MHz": 0.153}, "H6": {"Vzz_1e21_V_per_m2": 2.16, "asymmetry": 0.25, "isotope": "2H", "quadrupole_coupling_size_MHz": 0.149, "highest_NQR_line_MHz": 0.121}, "H7": {"Vzz_1e21_V_per_m2": 2.72, "asymmetry": 0.08, "isotope": "2H", "quadrupole_coupling_size_MHz": 0.188, "highest_NQR_line_MHz": 0.144}, "H8": {"Vzz_1e21_V_per_m2": 2.6, "asymmetry": 0.08, "isotope": "2H", "quadrupole_coupling_size_MHz": 0.18, "highest_NQR_line_MHz": 0.139}, "H9": {"Vzz_1e21_V_per_m2": 2.88, "asymmetry": 0.04, "isotope": "2H", "quadrupole_coupling_size_MHz": 0.199, "highest_NQR_line_MHz": 0.151}, "H10": {"Vzz_1e21_V_per_m2": 3.22, "asymmetry": 0.21, "isotope": "2H", "quadrupole_coupling_size_MHz": 0.222, "highest_NQR_line_MHz": 0.179}, "H11": {"Vzz_1e21_V_per_m2": 2.94, "asymmetry": 0.07, "isotope": "2H", "quadrupole_coupling_size_MHz": 0.203, "highest_NQR_line_MHz": 0.156}, "H12": {"Vzz_1e21_V_per_m2": 2.68, "asymmetry": 0.09, "isotope": "2H", "quadrupole_coupling_size_MHz": 0.185, "highest_NQR_line_MHz": 0.143}, "O1": {"Vzz_1e21_V_per_m2": 13.7, "asymmetry": 0.39, "isotope": "17O", "quadrupole_coupling_size_MHz": 8.51, "highest_NQR_line_MHz": 2.48}, "O2": {"Vzz_1e21_V_per_m2": -14.7, "asymmetry": 0.3, "isotope": "17O", "quadrupole_coupling_size_MHz": 9.09, "highest_NQR_line_MHz": 2.68}, "O3": {"Vzz_1e21_V_per_m2": 17.5, "asymmetry": 0.66, "isotope": "17O", "quadrupole_coupling_size_MHz": 10.8, "highest_NQR_line_MHz": 3.03}, "N1": {"Vzz_1e21_V_per_m2": -9.67, "asymmetry": 0.45, "isotope": "14N", "quadrupole_coupling_size_MHz": 4.78, "highest_NQR_line_MHz": 4.12}, "N2": {"Vzz_1e21_V_per_m2": -8.48, "asymmetry": 0.74, "isotope": "14N", "quadrupole_coupling_size_MHz": 4.19, "highest_NQR_line_MHz": 3.92}, "Br1": {"Vzz_1e21_V_per_m2": 76.0, "asymmetry": 0.09, "Vzz_axis": "towards a neighbouring C", "isotope": "79Br", "quadrupole_coupling_size_MHz": 568, "highest_NQR_line_MHz": 284}, "Br2": {"Vzz_1e21_V_per_m2": 76.2, "asymmetry": 0.02, "Vzz_axis": "towards a neighbouring C", "isotope": "79Br", "quadrupole_coupling_size_MHz": 569, "highest_NQR_line_MHz": 284}}}, "ground_state": {"method": "r²SCAN+rVV10", "program": "dft", "energy_above_hull_meV_per_atom": 325, "magnetic_order": "none"}, "notes_on_the_results": {"notes": ["By Löwdin's projections, Br1's p orbital along the axis of Vzz holds 1.20 electrons, and the two across it 1.94 each on average; Br2's p orbital along the axis of Vzz holds 1.20 electrons, and the two across it 1.95 each on average. These counts move charge from anions to cations, so they compare only between sites with like neighbours, and to about 0.03 electron. In our tests such counts followed large changes of a gradient, but not always those of about 10%.", "Where the asymmetry is near 1, Vzz's sign and axis say little.", "The remaining notes are on the crystal's structure and ground state.", "Its volume ends 6% smaller than in the measured structure from which it began. The calculation leaves out thermal and zero-point expansion."]}, "run_times": {"this_property": ["r²SCAN+rVV10 single point with electric field gradients (68 atoms, 63 k-points): 55 s on 16 vCPUs (Intel Xeon).", "r²SCAN+rVV10 single point (68 atoms, 63 k-points): 62 s on 16 vCPUs (Intel Xeon).", "Together these used 31 vCPU-minutes."]}}